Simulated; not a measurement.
{"formula": "Ni4S", "space_group": "P-42_1c", "property": "relaxed structure and formation energy", "method": {"name": "r²SCAN", "program": "dft", "known_error": "On compounds other than oxides and halides in our tests, it missed measured formation enthalpies by 0.06 eV per atom and volumes by 1.6% on average. Its competing phases and elements may have used any of our builds. Put on one zero, their energies agreed within 0.13 meV per atom in nine of ten, but about one magnetic run in fifty ended in another state."}, "notes": ["A learned potential took the relaxation's first steps, and DFT finished it. No distortion of lower symmetry was looked for, except any that an order of spins or orbitals brings, so the crystal may be unstable against one.", "The hull is built from a list of measured and predicted phases of these elements, in the same method. Most of those were relaxed by a learned potential and then loosely by DFT, which in a few left the potential's cell as it was.", "In our tests the cohesive energies of 22 transition metals missed by 0.4 eV per atom on average, and a compound carries its elements' errors in proportion.", "The states at the Fermi level are averaged over about 0.1 eV.", "The formation energy is relative to ferromagnetic fcc Ni and orthorhombic S₈.", "Our list of phases has no other structure of this formula, so none was compared."], "structure": {"cell": {"a": 4.644, "c": 5.047}, "sites": [["Ni", "8e", 0.1391, 0.2606, 0.3406], ["S", "2a", 0, 0, 0]], "relaxed_in": "r²SCAN", "before_relaxation": {"source": "a calculated one from the Alexandria database", "space_group": "P-42_1c", "cell": {"a": 4.693, "c": 5.092}, "sites": [["Ni", "8e", 0.1388, 0.2614, 0.3401], ["S", "2a", 0, 0, 0]]}}, "values": {"formation_energy_eV_per_atom": -0.11, "energy_above_hull_meV_per_atom": 106, "cohesive_energy_eV_per_atom": 4.42, "band_gap_eV": 0.0, "states_at_fermi_level_per_eV_per_atom": 0.72, "unenhanced_sommerfeld_coefficient_mJ_per_K2_per_mol_of_atoms": 1.7, "density_g_per_cm3": 8.14, "volume_Å3_per_atom": 10.88, "magnetic_order": "none", "dimensions_of_bonding": 3, "is_polar": false, "nearest_neighbours_Å": {"Ni–S": 2.17}, "neighbours": {"Ni": "2 S at 2.17 and 2.20 Å (143° apart) and 10 Ni at 2.50 to 2.74 Å", "S": "8 Ni (4 at 2.17 and 4 at 2.20 Å) [SNi₈ triangular dodecahedron]"}, "lowest_mixture_of_other_formulas": [{"formula": "Ni3S2", "space_group": "R32", "share_of_atoms": 0.5, "formation_energy_eV_per_atom": -0.432, "structure_is_from": "the Materials Project"}, {"formula": "Ni", "share_of_atoms": 0.5}], "energy_above_that_mixture_meV_per_atom": 106}, "notes_on_the_results": {"notes": ["The relaxed crystal is itself among the listed phases, one built by analogy with a form of Pd₄S.", "Weak moments appear on a coarse mesh of k-points, but not on the finest."]}, "run_times": {"relaxation_and_ground_state": ["The learned potential PET-OMat, first guess at the structure, which DFT may not use (10 atoms): 9 s on 4 vCPUs (Intel Xeon).", "r²SCAN single point, 9 runs (10 atoms): from 11 s (392 k-points, light settings) to 82 s (810 k-points, spin-polarised) on 4 vCPUs, summing to 4.3 min.", "r²SCAN single point, 2 runs (10 atoms, 392 k-points, spin-polarised, light settings): 12 to 22 s each on 16 vCPUs (AMD EPYC).", "r²SCAN relaxation (10 atoms, 320 k-points, spin-polarised, 6 steps): 15 s on 16 vCPUs (AMD EPYC).", "r²SCAN single point with band energies (10 atoms, 392 k-points, bands at 193 k-points): 13 s on 16 vCPUs (AMD EPYC).", "Together these used 34 vCPU-minutes."]}}